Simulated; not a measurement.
{"formula": "SnTe", "space_group": "Fm-3m", "property": "Seebeck coefficient against doping and temperature", "of": {"carriers": "holes"}, "method": {"name": "Boltzmann equation at a constant relaxation time, on HSE06's bands with spin–orbit coupling, as our own script fitted them to its levels and r²SCAN's", "program": "The DFT code and BoltzTraP2 26.3.1", "known_error": "In our tests on 16 doped crystals with gaps under 1 eV in r²SCAN, it missed 66 measured coefficients by 20 μV/K in the median, and nine in ten by under 70."}, "notes": ["BoltzTraP2 interpolated the bands from 294 k-points that symmetry leaves distinct, and misses further points near the edges by about 3 meV.", "The undoped values hang on the gap, and the coefficient above all on the assumption that electrons and holes have the same relaxation time.", "Each mass is that of one parabolic band with as many holes and the same conductivity or Seebeck coefficient. Those are of the holes alone, and count the undoped crystal's own among them.", "While one sign of carrier conducts, the coefficient depends on how the relaxation time changes with energy, and not on its length. The second set of values has scattering in proportion to the density of states, which in doped crystals missed measurements by more, nearly always falling short, and sometimes had the wrong sign.", "Doping only moves the Fermi level in the static crystal's bands, which is crude at 10²¹ per cm³. Phonon drag and polarons are left out, and whether the crystal can be so doped or so heated isn't calculated.", "The remaining notes are on the crystal's structure and ground state.", "The ground state's two gaps alone don't show whether spin–orbit coupling has inverted the bands."], "caution": "Some of these results are doubtful; see the notes after them.", "structure": {"cell": {"a": 6.33}, "sites": [["Sn", "4a", 0, 0, 0], ["Te", "4b", 0.5, 0.5, 0.5]], "relaxed_in": "r²SCAN+rVV10", "starting_structure": "a measured one from the Crystallography Open Database"}, "values": {"net_doping_per_cm3": [1e+18, 1e+19, 1e+20, 1e+21], "seebeck_coefficient_microvolt_per_K": {"300 K": [166, 87, 58, null], "600 K": [94, 158, 133, null], "900 K": [70, 130, 188, null]}, "seebeck_coefficient_with_scattering_by_density_of_states_microvolt_per_K": {"300 K": [108, 13, -11, null], "600 K": [93, 53, -8, null], "900 K": [76, 67, 12, null]}, "conductivity_over_relaxation_time_1e18_per_ohm_m_s": {"300 K": [0.85, 4.9, 27, null], "600 K": [2.4, 4.6, 26, null], "900 K": [6.3, 7.2, 25, null]}, "undoped_seebeck_coefficient_microvolt_per_K": {"300 K": 100, "600 K": 72, "900 K": 62}, "undoped_seebeck_coefficient_with_scattering_by_density_of_states_microvolt_per_K": {"300 K": 139, "600 K": 96, "900 K": 77}, "undoped_conductivity_over_relaxation_time_1e18_per_ohm_m_s": {"300 K": 0.42, "600 K": 2.3, "900 K": 6.2}, "undoped_carriers_of_each_sign_per_cm3": {"300 K": 4e+17, "600 K": 3.5e+18, "900 K": 1.3e+19}, "fermi_level_below_the_valence_band_top_eV": {"300 K": [0.02, 0.13, 0.33, null], "600 K": [0.03, 0.09, 0.29, null], "900 K": [0.04, 0.07, 0.24, null]}, "conductivity_mass_in_electron_masses": {"300 K": [0.038, 0.057, 0.1, null], "600 K": [0.06, 0.069, 0.11, null], "900 K": [0.088, 0.091, 0.11, null]}, "seebeck_mass_in_electron_masses": {"300 K": [0.095, 0.14, 0.43, null], "600 K": [0.16, 0.2, 0.56, null], "900 K": [0.34, 0.37, 0.66, null]}, "highest_power_factor_over_relaxation_time_1e10_W_per_m_K2_s": {"300 K": 48, "600 K": 110, "900 K": 170}, "doping_at_that_power_factor_per_cm3": {"300 K": 4e+20, "600 K": 5e+20, "900 K": 5e+20}, "seebeck_coefficient_at_that_power_factor_microvolt_per_K": {"300 K": 72, "600 K": 105, "900 K": 128}, "with_a_coefficient_of_at_least_100_microvolt_per_K": {"highest_power_factor_over_relaxation_time_1e10_W_per_m_K2_s": {"300 K": 3.5}, "doping_at_that_power_factor_per_cm3": {"300 K": 6e+18}, "seebeck_coefficient_at_that_power_factor_microvolt_per_K": {"300 K": 101}}, "gap_of_these_bands_eV": 0.06}, "ground_state": {"method": "r²SCAN+rVV10", "program": "dft", "energy_above_hull_meV_per_atom": 0, "magnetic_order": "none"}, "notes_on_the_results": {"notes": ["The bands are r²SCAN's, corrected by a fit to HSE06's own levels at 58 k-points. Near the edges the fit misses a point that is left out of it by about 7 meV, on average.", "The bands have a gap of 0.06 eV, against a gap of 0.15 eV in r²SCAN with spin–orbit coupling. A narrow gap or an overlap can change much with the method, and these results with it.", "Within 0.3 eV of their top, the valence bands have maxima at L (4 valleys). Valleys with a barrier of under 15 meV between them count as one.", "If the real crystal has a gap, even HSE06 may leave it too narrow or closed, since the structure was relaxed without one, which can move the bonds that set it.", "The undoped crystal's own electrons and holes change the coefficient by 10 μV/K or more up to 10¹⁸ per cm³ at 300 K, up to 10¹⁹ at 600 K and up to 10¹⁹ at 900 K, and the second set's often at heavier doping and lower temperature too. Those values hang on the gap, and on giving electrons and holes the same relaxation time.", "A null Seebeck coefficient at one doping is where the Fermi level would lie over 0.5 eV beyond the gap, which wasn't calculated.", "The highest power factor is sought among the dopings of 10¹⁷ to 10²¹ per cm³ that give the coefficient the carriers' own sign, and leave the Fermi level within 0.5 eV of the gap. At 300 K its coefficient is under 100 μV/K in size, so the carriers' own conduction of heat would leave a poor thermoelectric.", "The remaining notes are on the crystal's structure and ground state.", "The ground state's bands, in r²SCAN+rVV10, touch or overlap only slightly, and that functional can close a real gap."]}, "run_times": {"this_property": ["r²SCAN single point, 2 runs (2 atoms): 1 s (5×5×5 k-mesh) and 2 s (9×9×9 k-mesh) on 4 vCPUs (Intel Xeon).", "r²SCAN single point with band energies, 4 runs (2 atoms, 7×7×7 k-mesh): from 1 s (bands at 3 k-points) to 10 s (bands at 73 k-points) on 4 vCPUs (Intel Xeon), summing to 19 s.", "r²SCAN+SOC single point with band energies, 5 runs (2 atoms, 7×7×7 k-mesh): from 5 s (bands at 10 k-points) to 25 s (bands at 239 k-points) on 4 vCPUs (AMD EPYC), summing to 81 s.", "Gaussian-process model of a hybrid's correction to the bands, 3 runs: 2 s each on 4 vCPUs (AMD EPYC), summing to 6 s.", "HSE06+SOC single point with band energies, 2 runs (2 atoms, 5×5×5 k-mesh, light settings): 1.8 min (bands at 20 k-points) and 2.8 min (bands at 28 k-points) on 16 vCPUs.", "BoltzTraP2, band interpolation and Boltzmann transport (2 atoms, 4 bands, 294 irreducible k-points): 19 s on 4 vCPUs (AMD EPYC).", "BoltzTraP2, band interpolation and search for valleys (2 atoms, 4 bands, 294 irreducible k-points): 21 s on 4 vCPUs (AMD EPYC).", "Together these used 84 vCPU-minutes."]}}